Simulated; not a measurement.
{"material": "amorphous Si₀.₇Zr₀.₃O₂ on Ge", "family": "amorphous insulators on silicon, germanium and other cubic channels", "design": {"channel": "Ge", "host": "Si", "guest": "Zr", "share": 0.3, "nitrogen": 0}, "what": "one cell of amorphous Si₀.₇Zr₀.₃O₂", "formula": "Zr11O74Si26", "method": "Quenched from the melt with the learned potential PET-MAD, which also gave the vibrations, and relaxed with its cell in r²SCAN (our DFT code). The gap with vibrations is from one snapshot, so its difference from the gap at rest is noisy. A gap is at Γ. It passes over one filled level for every 20 anions, and up to as many empty ones that are spread over fewer than ten atoms. The optical permittivity is from r²SCAN in VASP.", "check_against_measurements": {"summary": "This method failed its check, against internal photoemission from one group on 12 channels and photoemission from seven groups on silicon. Between channels, a change in the insulator's conduction edge over the channel's valence edge was 0.68 eV off (root mean square), where 0.5 was allowed and predicting no change gives 0.70. A change of insulator was 0.69 eV off for electrons, against 0.64, and 0.87 for holes, against 0.92. Without silica, both were about twice as far off as predicting no change. Against internal photoemission, the conduction edges of insulators other than silica lay 0.5 eV too low on silicon, on average, and 0.5 eV too high on germanium. Barriers for holes were 0.7 eV too high on average, and Al₂O₃'s and HfO₂'s on silicon 0.9 to 2.3 eV too high. Nine of the alloy channels weren't compared, SiGe among them. The channel's gap, which the barrier for electrons subtracts, is unchecked, as are the density, the permittivity and the bonds.", "properties": {}}, "caveats": ["By our own rule, a cell is partly crystallised if its cations' strongest Bragg peak is over half a perfect crystal's. Glassy ones have 0.15 to 0.4 of it, and some lie between.", "The hybrid's gaps of these glasses can miss those of real films by about 2 eV either way. Silica's is 9.9 eV against a measured 8.9 (Afanas'ev and Stesmans, 2000)."], "quench_ps": 13.8, "partly_crystallised": false, "density_g_cm3": 2.906, "optical_permittivity_zz": 2.623, "gap_ev": {"r2scan": 4.947, "hse06": 6.056, "dielectric_dependent_pbe0": 8.162, "dielectric_dependent_pbe0_with_vibrations": 8.13}, "cations": {"Si": {"anions_around": 4.0, "median_bond_angstrom": 1.622}, "Zr": {"anions_around": 5.727, "median_bond_angstrom": 2.05}}, "largest_force_left_ev_angstrom": 0.029, "structure_from_learned_potential": {"lattice_angstrom": [[11.938, 0.0, 0.0], [0.0, 11.938, 0.0], [0.0, 0.0, 11.938]], "sites_fractional": [["O", 0.1154, 0.1245, 0.0009], ["O", 0.1211, 0.8665, 0.2194], ["O", 0.6962, 0.3755, 0.9265], ["O", 0.5228, 0.3433, 0.4064], ["Si", 0.2119, 0.049, 0.5924], ["Si", 0.7332, 0.1584, 0.6207], ["Si", 0.8859, 0.2852, 0.2012], ["Si", 0.7683, 0.4331, 0.0246], ["O", 0.3468, 0.222, 0.0564], ["O", 0.0761, 0.0648, 0.5881], ["O", 0.9235, 0.39, 0.747], ["Si", 0.5456, 0.4994, 0.6393], ["O", 0.6839, 0.0316, 0.6211], ["O", 0.9159, 0.9353, 0.6513], ["O", 0.6488, 0.4496, 0.5625], ["Zr", 0.5861, 0.2797, 0.8359], ["Si", 0.454, 0.7517, 0.3156], ["O", 0.897, 0.0822, 0.0365], ["O", 0.2756, 0.051, 0.4749], ["Si", 0.4078, 0.3583, 0.4821], ["O", 0.7935, 0.9686, 0.851], ["Si", 0.9648, 0.38, 0.8759], ["O", 0.7911, 0.7832, 0.7356], ["Si", 0.4956, 0.7375, 0.5621], ["O", 0.3762, 0.0108, 0.2006], ["O", 0.8833, 0.6722, 0.8998], ["Si", 0.994, 0.175, 0.0117], ["O", 0.6873, 0.5365, 0.0556], ["O", 0.5916, 0.0981, 0.2865], ["O", 0.9282, 0.3395, 0.3147], ["O", 0.0848, 0.4468, 0.4143], ["O", 0.4941, 0.6961, 0.4338], ["O", 0.5604, 0.9321, 0.7806], ["Si", 0.6483, 0.3518, 0.4702], ["O", 0.7192, 0.359, 0.3576], ["O", 0.807, 0.1678, 0.2166], ["O", 0.036, 0.5517, 0.639], ["O", 0.4339, 0.4509, 0.5779], ["O", 0.5561, 0.4566, 0.7666], ["Si", 0.9179, 0.4844, 0.6508], ["Zr", 0.5708, 0.5374, 0.9314], ["Zr", 0.9834, 0.9072, 0.3293], ["O", 0.6729, 0.6343, 0.8453], ["O", 0.1593, 0.7287, 0.6538], ["O", 0.3444, 0.8266, 0.3421], ["O", 0.4547, 0.6561, 0.9743], ["O", 0.8696, 0.948, 0.2134], ["O", 0.503, 0.9083, 0.0158], ["Zr", 0.3102, 0.5723, 0.1473], ["O", 0.8976, 0.4257, 0.5284], ["Zr", 0.6375, 0.9871, 0.9175], ["Si", 0.1653, 0.588, 0.6414], ["O", 0.2546, 0.7355, 0.0851], ["O", 0.4328, 0.6581, 0.2217], ["O", 0.229, 0.5417, 0.752], ["O", 0.0903, 0.4285, 0.8807], ["O", 0.235, 0.927, 0.0294], ["Zr", 0.2546, 0.9659, 0.333], ["Si", 0.7926, 0.6621, 0.795], ["O", 0.5509, 0.8376, 0.2701], ["Zr", 0.2494, 0.0934, 0.0965], ["Si", 0.8178, 0.0458, 0.1398], ["Si", 0.3999, 0.1632, 0.6465], ["O", 0.2195, 0.5618, 0.2883], ["O", 0.5666, 0.8516, 0.5748], ["O", 0.9485, 0.0487, 0.4123], ["Zr", 0.5384, 0.9753, 0.187], ["O", 0.5897, 0.1376, 0.9257], ["O", 0.9593, 0.2479, 0.9036], ["O", 0.0263, 0.2484, 0.4855], ["Si", 0.4304, 0.3271, 0.07], ["Si", 0.2094, 0.4964, 0.4051], ["O", 0.3098, 0.8071, 0.8179], ["O", 0.3029, 0.3977, 0.4087], ["Si", 0.1711, 0.5374, 0.88], ["O", 0.3878, 0.2376, 0.5345], ["O", 0.1749, 0.0858, 0.2398], ["O", 0.3807, 0.4251, 0.1477], ["Si", 0.9813, 0.3659, 0.4365], ["Si", 0.8667, 0.8913, 0.7691], ["O", 0.5444, 0.6349, 0.6357], ["Si", 0.9741, 0.128, 0.5184], ["Si", 0.5689, 0.965, 0.6495], ["Si", 0.0016, 0.739, 0.911], ["O", 0.9895, 0.2594, 0.1212], ["O", 0.2104, 0.922, 0.6501], ["O", 0.041, 0.7907, 0.0313], ["O", 0.8656, 0.1532, 0.5934], ["Si", 0.1563, 0.832, 0.0926], ["O", 0.1235, 0.9038, 0.4352], ["O", 0.8927, 0.4489, 0.9703], ["Zr", 0.038, 0.8567, 0.5733], ["O", 0.6949, 0.0074, 0.0943], ["O", 0.6703, 0.2281, 0.5213], ["O", 0.4642, 0.0462, 0.6186], ["O", 0.9865, 0.8445, 0.8251], ["Si", 0.273, 0.8066, 0.6894], ["O", 0.3699, 0.7666, 0.6075], ["O", 0.9411, 0.8026, 0.4518], ["O", 0.0985, 0.6535, 0.875], ["O", 0.7064, 0.2235, 0.7344], ["Zr", 0.6401, 0.2488, 0.2549], ["O", 0.8278, 0.5747, 0.6953], ["O", 0.5434, 0.2834, 0.134], ["Zr", 0.3765, 0.8007, 0.9718], ["O", 0.4571, 0.2328, 0.743], ["O", 0.4758, 0.3815, 0.9532], ["O", 0.2246, 0.5682, 0.5219], ["O", 0.2482, 0.5341, 0.9875], ["O", 0.7864, 0.3571, 0.1397], ["O", 0.271, 0.1309, 0.6804]]}, "structure_after_r2scan": {"lattice_angstrom": [[12.019, 0.024, 0.373], [0.024, 12.28, -0.059], [0.373, -0.059, 11.309]], "sites_fractional": [["O", 0.137, 0.1356, 0.977], ["O", 0.1073, 0.8847, 0.2194], ["O", 0.7084, 0.2926, 0.9473], ["O", 0.5447, 0.3211, 0.4323], ["Si", 0.1985, 0.0486, 0.6078], ["Si", 0.7277, 0.1385, 0.6536], ["Si", 0.8928, 0.2825, 0.1937], ["Si", 0.7566, 0.395, 0.0152], ["O", 0.3336, 0.2692, 0.099], ["O", 0.0713, 0.0892, 0.6159], ["O", 0.96, 0.3936, 0.7237], ["Si", 0.5455, 0.5164, 0.6306], ["O", 0.6818, 0.0362, 0.5804], ["O", 0.9215, 0.9229, 0.637], ["O", 0.6549, 0.46, 0.5599], ["Zr", 0.568, 0.2337, 0.8819], ["Si", 0.4458, 0.7914, 0.2916], ["O", 0.9238, 0.0734, 0.024], ["O", 0.2588, 0.0621, 0.4777], ["Si", 0.4177, 0.3542, 0.491], ["O", 0.8012, 0.9353, 0.8565], ["Si", 0.9709, 0.3667, 0.8619], ["O", 0.7978, 0.7631, 0.7212], ["Si", 0.497, 0.7485, 0.5338], ["O", 0.3725, 0.0349, 0.1914], ["O", 0.8712, 0.6825, 0.916], ["Si", 0.0099, 0.1713, 0.9884], ["O", 0.6699, 0.4928, 0.0326], ["O", 0.5983, 0.109, 0.2829], ["O", 0.9424, 0.3443, 0.3021], ["O", 0.1112, 0.4161, 0.4087], ["O", 0.4848, 0.7126, 0.3974], ["O", 0.5679, 0.9332, 0.7559], ["Si", 0.661, 0.337, 0.5101], ["O", 0.7462, 0.302, 0.4037], ["O", 0.8188, 0.1668, 0.2089], ["O", 0.0327, 0.5837, 0.6342], ["O", 0.4387, 0.4564, 0.577], ["O", 0.5439, 0.4873, 0.7677], ["Si", 0.9276, 0.4967, 0.6462], ["Zr", 0.5464, 0.5425, 0.9334], ["Zr", 0.9675, 0.9138, 0.3389], ["O", 0.6619, 0.6474, 0.8653], ["O", 0.1793, 0.723, 0.6544], ["O", 0.3346, 0.8548, 0.3418], ["O", 0.4253, 0.6567, 0.9615], ["O", 0.8658, 0.9525, 0.2131], ["O", 0.5169, 0.8993, 0.0028], ["Zr", 0.3099, 0.5986, 0.1297], ["O", 0.9116, 0.4487, 0.5141], ["Zr", 0.6424, 0.9822, 0.8981], ["Si", 0.1679, 0.589, 0.6419], ["O", 0.2273, 0.7413, 0.0727], ["O", 0.4162, 0.7251, 0.1737], ["O", 0.2166, 0.5305, 0.7538], ["O", 0.0868, 0.4167, 0.8999], ["O", 0.2403, 0.9367, 0.0342], ["Zr", 0.2381, 0.9828, 0.3289], ["Si", 0.7855, 0.6587, 0.8089], ["O", 0.5431, 0.8774, 0.2551], ["Zr", 0.2575, 0.121, 0.0917], ["Si", 0.8287, 0.0471, 0.1281], ["Si", 0.3968, 0.1525, 0.654], ["O", 0.2365, 0.5555, 0.2845], ["O", 0.5734, 0.8565, 0.538], ["O", 0.9433, 0.0534, 0.4288], ["Zr", 0.5373, 0.0097, 0.1628], ["O", 0.5381, 0.1093, 0.9846], ["O", 0.9715, 0.2358, 0.8732], ["O", 0.0031, 0.2502, 0.4946], ["Si", 0.4365, 0.3533, 0.0944], ["Si", 0.2274, 0.4796, 0.3987], ["O", 0.3123, 0.8177, 0.8201], ["O", 0.3314, 0.3927, 0.3964], ["Si", 0.159, 0.5263, 0.8905], ["O", 0.3767, 0.2464, 0.5573], ["O", 0.1662, 0.1025, 0.2324], ["O", 0.4257, 0.4819, 0.1273], ["Si", 0.9895, 0.3639, 0.4308], ["Si", 0.8708, 0.8681, 0.7567], ["O", 0.5432, 0.6456, 0.6045], ["Si", 0.9681, 0.1303, 0.5406], ["Si", 0.5698, 0.9668, 0.6177], ["Si", 0.9958, 0.7348, 0.9112], ["O", 0.9917, 0.2623, 0.096], ["O", 0.1978, 0.9186, 0.652], ["O", 0.034, 0.8153, 0.0164], ["O", 0.8593, 0.1482, 0.6315], ["Si", 0.1463, 0.8484, 0.0842], ["O", 0.11, 0.9118, 0.4449], ["O", 0.8743, 0.4268, 0.9461], ["Zr", 0.0404, 0.8222, 0.5719], ["O", 0.7096, 0.0194, 0.0755], ["O", 0.6666, 0.2536, 0.6201], ["O", 0.4648, 0.0469, 0.5964], ["O", 0.9932, 0.8129, 0.7932], ["Si", 0.276, 0.8152, 0.6877], ["O", 0.3774, 0.787, 0.5953], ["O", 0.9452, 0.7854, 0.4435], ["O", 0.0823, 0.6359, 0.8947], ["O", 0.6853, 0.1226, 0.7923], ["Zr", 0.6499, 0.2532, 0.2694], ["O", 0.8256, 0.5578, 0.719], ["O", 0.5358, 0.3057, 0.1699], ["Zr", 0.3774, 0.8119, 0.9807], ["O", 0.4591, 0.2037, 0.761], ["O", 0.4859, 0.367, 0.9558], ["O", 0.2312, 0.5536, 0.5193], ["O", 0.2403, 0.524, 0.9947], ["O", 0.7858, 0.3552, 0.1521], ["O", 0.2733, 0.1113, 0.7003]]}, "run_times": ["r²SCAN and HSE06 on the channel's crystal in our DFT code (8 atoms): 44 s on 16 vCPUs (Intel Xeon).", "melt, quench and vibrations of the glass with PET-MAD, 6 runs (111 atoms): 1,100 to 2,789 s each on 4 vCPUs (AMD EPYC, Intel Xeon).", "r²SCAN relaxation of the glass in our DFT code, 6 runs (111 atoms): 137 to 367 s each on 16 vCPUs (AMD EPYC, Intel Xeon).", "levels of the glass in our DFT code, once with HSE06 and twice with dielectric-dependent PBE0, 6 runs (111 atoms): 236 to 490 s each on 16 vCPUs (AMD EPYC, Intel Xeon).", "melt and quench of the insulator on the channel with PET-MAD, 10 runs (236 atoms): 626 to 1,889 s each on 16 vCPUs (AMD EPYC, Intel Xeon).", "r²SCAN relaxation of the stack in our DFT code, 10 runs (236 atoms): 250 to 776 s each on 16 vCPUs (AMD EPYC, Intel Xeon)."]}